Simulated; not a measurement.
{"formula": "K2BaThO4", "space_group": "P2/m", "property": "Bader charges", "method": {"name": "r²SCAN, with Bader's analysis of the density", "program": "our DFT code", "known_error": "In our tests on over 100 crystals, our DFT code's and VASP's mean charges of an element differed by 0.01 e in the median, and by about 0.3 e at most, in perchlorates, where our DFT code's match a calculation with all the electrons."}, "notes": ["A Bader charge is not an oxidation state: in a salt it's usually smaller, and in an alloy it also counts how the atoms share the space.", "Our own script averages the atoms' charges, and gives any maximum of the density on a bond between two like atoms of a non-metal or metalloid to those atoms.", "The values leave out spin–orbit coupling.", "The remaining notes are on the crystal's structure and ground state.", "The gap in r²SCAN is typically 20 to 30% too narrow, by our tests.", "With spin–orbit coupling a gap in r²SCAN is usually too narrow, so it needn't be nearer the real one than the gap without."], "structure": {"cell": {"a": 6.641, "b": 3.757, "c": 6.707, "beta": 110.67}, "sites": [["K", "1a", 0, 0, 0], ["K", "1f", 0, 0.5, 0.5], ["Ba", "1e", 0.5, 0.5, 0], ["Th", "1g", 0.5, 0, 0.5], ["O", "2m", 0.3069, 0, 0.719], ["O", "2n", 0.3031, 0.5, 0.2935]], "relaxed_in": "r²SCAN", "starting_structure": "a calculated one from the Alexandria database"}, "values": {"mean_charges_e": {"K": 0.81, "Ba": 1.49, "Th": 2.62, "O": -1.43}, "mean_basin_volumes_Å3": {"K": 20.7, "Ba": 24.6, "Th": 19.2, "O": 17.8}}, "ground_state": {"method": "r²SCAN", "program": "our DFT code", "energy_above_hull_meV_per_atom": 28, "magnetic_order": "none"}, "run_times": {"this_property": ["Our DFT code, r²SCAN single point with Bader charges (8 atoms, 240 k-points): 26 s on 4 vCPUs (Intel Xeon)."]}}